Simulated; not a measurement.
{"series": "Core levels after a step on β-Si₃N₄(0001) with 6.0 NH₂ and 6.0 NH per nm²: VOL₃ binds at N–H and loses L as HL", "what_changes": "the ligand L", "about": "These values are gathered from the members' own records, and the series may have further members that aren't given here. A pair of members is compared in the methods that have both. The methods disagree on it if two put it in opposite orders, each by more than any stated margin, and it's otherwise too close to tell if one is within that margin. Signs are counted likewise. A percentage is null where the mean size is within the margin. Agreement between methods doesn't show that they're right.", "quantities": [{"quantity": "V 2p3/2 binding energy from the clean face's vacuum level, in eV", "methods_and_checks": ["Plane-wave PAW DFT in VASP 6.6.1, as the difference of total energies with and without a core hole, corrected on a surface for the hole's periodic images. Each functional takes the same structure, which r²SCAN+rVV10 in our DFT code relaxed, mostly from a learned potential's proposal. Each element's binding energies are tied to one measured line, so the functionals' agreement on their size shows little, and it's their changes between members that test them. The runs have a frozen core, and on our test molecules r²SCAN's 2p shifts of Al, Si, P and S were on average 6 to 7% larger than all-electron PySCF's, by up to 0.6 eV, and some metals' were off by as large a share or more. A small shift whose initial- and final-state parts nearly cancel can be off by a larger one. A member with unlike atoms of an element gives the sort that its note names. Unless the quantity names an element, that atom can be of another element from one member to the next, as the one that binds comes first. Outside metals each face has its own zero, its vacuum level, so a change of binding energy between faces includes that of their potentials, and spectra wouldn't show it as it stands. Members can differ in their site and coverage, and their own records have the known errors."], "members": [{"member": "Cl", "note": "2p3/2 of V in Cl2OV, bonded to O and 2 Cl, and to N of the surface; its own record has a doubt; its sort is unchecked against measurements. Its energy was slow to settle, probably as electrons drifted into a level that the hole pulls down, so every functional's value may include some or all of that transfer. Its values, but for PBEsol's, are from a second start, which stops sooner, with less transfer of electrons, and where a transfer is real the first may be the better.", "HSE06": 520.39, "PBEsol": 519.73}, {"member": "OiPr", "note": "2p3/2 of V in C6H14O3V, bonded to 3 O, and to N of the surface; its own record has a doubt; its sort is unchecked against measurements. Its energy was slow to settle, probably as electrons drifted into a level that the hole pulls down, so every functional's value may include some or all of that transfer. Its values, but for PBEsol's, are from a second start, which stops sooner, with less transfer of electrons, and where a transfer is real the first may be the better.", "HSE06": 520.59, "PBEsol": 519.93}]}, {"quantity": "O 1s binding energy from the clean face's vacuum level, in eV", "methods_and_checks": ["Plane-wave PAW DFT in VASP 6.6.1, as the difference of total energies with and without a core hole, corrected on a surface for the hole's periodic images. Each functional takes the same structure, which r²SCAN+rVV10 in our DFT code relaxed, mostly from a learned potential's proposal. Each element's binding energies are tied to one measured line, so the functionals' agreement on their size shows little, and it's their changes between members that test them. The runs have a frozen core, and on our test molecules r²SCAN's 2p shifts of Al, Si, P and S were on average 6 to 7% larger than all-electron PySCF's, by up to 0.6 eV, and some metals' were off by as large a share or more. A small shift whose initial- and final-state parts nearly cancel can be off by a larger one. A member with unlike atoms of an element gives the sort that its note names. Unless the quantity names an element, that atom can be of another element from one member to the next, as the one that binds comes first. Outside metals each face has its own zero, its vacuum level, so a change of binding energy between faces includes that of their potentials, and spectra wouldn't show it as it stands. Members can differ in their site and coverage, and their own records have the known errors."], "members": [{"member": "Cl", "note": "1s of O in Cl2OV, bonded to V; its own record has a doubt; its sort is unchecked against measurements. Its energy was slow to settle, probably as electrons drifted into a level that the hole pulls down, so every functional's value may include some or all of that transfer. Its values, but for PBEsol's, are from a second start, which stops sooner, with less transfer of electrons, and where a transfer is real the first may be the better.", "r²SCAN": 535.02, "HSE06": 535.21, "PBEsol": 535.03}, {"member": "OiPr", "note": "1s of O in C6H14O3V, bonded to C and V; its sort is unchecked against measurements", "r²SCAN": 535.55, "HSE06": 535.55, "PBEsol": 535.64}], "agreement": {"margin": 0.1, "all methods": {"on_each_member's_sign": {"agree": 2, "disagree": 0}, "on_each_pair's_order": {"agree": 1, "disagree": 0}}, "HSE06 against r²SCAN": {"on_each_member's_sign": {"agree": 2, "disagree": 0}, "on_each_pair's_order": {"agree": 1, "disagree": 0}, "mean_difference": 0.095, "mean_absolute_difference_as_percent_of_the_mean_size": 0.0, "mean_absolute_difference_in_changes_between_members_as_percent_of_their_mean_size": 35.8}, "PBEsol against r²SCAN": {"on_each_member's_sign": {"agree": 2, "disagree": 0}, "on_each_pair's_order": {"agree": 1, "disagree": 0}, "mean_difference": 0.05, "mean_absolute_difference_as_percent_of_the_mean_size": 0.0, "mean_absolute_difference_in_changes_between_members_as_percent_of_their_mean_size": 15.1}}}, {"quantity": "shift from the substrate's own line, of a surface atom that the species has changed, in eV", "methods_and_checks": ["Plane-wave PAW DFT in VASP 6.6.1, as the difference of total energies with and without a core hole, corrected on a surface for the hole's periodic images. Each functional takes the same structure, which r²SCAN+rVV10 in our DFT code relaxed, mostly from a learned potential's proposal. Each element's binding energies are tied to one measured line, so the functionals' agreement on their size shows little, and it's their changes between members that test them. The runs have a frozen core, and on our test molecules r²SCAN's 2p shifts of Al, Si, P and S were on average 6 to 7% larger than all-electron PySCF's, by up to 0.6 eV, and some metals' were off by as large a share or more. A small shift whose initial- and final-state parts nearly cancel can be off by a larger one. A member with unlike atoms of an element gives the sort that its note names. Unless the quantity names an element, that atom can be of another element from one member to the next, as the one that binds comes first. Outside metals each face has its own zero, its vacuum level, so a change of binding energy between faces includes that of their potentials, and spectra wouldn't show it as it stands. Members can differ in their site and coverage, and their own records have the known errors."], "members": [{"member": "Cl", "note": "1s of surface N bonded to H and Si, and to V of the species; its own record has a doubt; its sort is unchecked against measurements. Its energy was slow to settle, probably as electrons drifted into a level that the hole pulls down, so every functional's value may include some or all of that transfer. Its values, but for PBEsol's, are from a second start, which stops sooner, with less transfer of electrons, and where a transfer is real the first may be the better.", "HSE06": 1.33, "PBEsol": 1.13}, {"member": "OiPr", "note": "1s of surface N bonded to H and Si, and to V of the species; its sort is unchecked against measurements", "r²SCAN": 0.59, "HSE06": 0.67, "PBEsol": 0.54}]}]}